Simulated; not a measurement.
{"formula": "KZnF3", "space_group": "Pm-3m", "property": "relaxed structure and ground state", "method": {"name": "PBE", "program": "dft", "in_general": "The crystal is relaxed with density functional theory in a plane-wave PAW code, using PBE, a GGA functional, with spin. DFT starts from a learned potential's guess (PET-MAD or PET-OMat) where that lies near the starting structure, and from the starting structure too where the guess goes far. A few collinear magnetic orders are tried wherever a moment survives, and the relaxation keeps the starting symmetry unless such an order lowers it. All this is at 0 K, for perfectly ordered crystals, without zero-point energy, spin–orbit coupling, a Hubbard U or long-range dispersion forces."}, "values": {"volume_Å3_per_atom": 14.06, "density_g_per_cm3": 3.81, "formation_energy_eV_per_atom": -2.542, "band_gap_eV": 3.72, "least_direct_gap_eV": 5.22, "magnetic_order": "none"}, "structure": {"cell": {"a": 4.127}, "sites": [["K", "1a", 0, 0, 0], ["Zn", "1b", 0.5, 0.5, 0.5], ["F", "3c", 0, 0.5, 0.5]], "relaxed_in": "PBE", "starting_structure": "a measured one from the Crystallography Open Database", "before_relaxation": {"space_group": "Pm-3m", "cell": {"a": 4.05}, "sites": [["K", "1a", 0, 0, 0], ["Zn", "1b", 0.5, 0.5, 0.5], ["F", "3c", 0, 0.5, 0.5]]}}, "measured": ["Measured at an unlisted temperature: a = 4.050 Å (Wyckoff, The Structure of Crystals, second edition, 1931; COD 5910077). Cells that old were often given in kX units, and so may be 0.2% too short. The relaxed volume is 5.8% larger."], "notes_on_the_results": {"notes": ["Relaxed KZnF₃: space group Pm-3m, 5 atoms in the primitive cell, 14.06 Å³ per atom, 3.81 g/cm³", "Neighbours: K has 12 F at 2.92 Å [KF₁₂ cuboctahedron]. Zn has 6 F at 2.06 Å [ZnF₆ octahedron]. F has 2 Zn at 2.06 Å (180° apart) and 4 K at 2.92 Å. The shortest K–Zn distance is 3.57 Å.", "Formation energy: −2.542 eV per atom, from bcc K (space group Im-3m), hcp Zn (space group P6_3/mmc) and F₂ molecules.", "Magnetism: no moments survive from a start with parallel spins.", "Band gap (PBE): 3.72 eV, indirect, from R to Γ. The least direct gap is 5.22 eV, at Γ."]}, "run_times": {"this_calculation": ["PBE single point, 2 runs (5 atoms): 2 s (128 k-points, spin-polarised) and 2 s (9×9×9 k-mesh) on 4 vCPUs (AMD EPYC).", "PBE relaxation (5 atoms, 128 k-points, 5 steps): 4 s on 4 vCPUs (AMD EPYC).", "PBE single point with band energies, 2 runs (5 atoms, 128 k-points): 1 s (bands at 4 k-points) and 2 s (bands at 49 k-points) on 4 vCPUs.", "Together these used 44 vCPU-seconds."]}}